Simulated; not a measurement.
{"material": "amorphous SiO₂/largely crystalline HfO₂ with an oxide layer of 75% Lu and 25% Ge", "family": "dipole layers between amorphous silica and largely crystalline hafnia", "design": {"dopant": "Ge", "codopant": "Lu", "share": 75}, "added_cations_1e14_per_cm2": {"Ge": 1.81, "Lu": 5.44}, "method": "Learned potentials made this structure. NEP89 quenched the two films, and PET-MAD relaxed them, and then, with every mass set to 25 u, melted the middle of the stack at 5000 K, held it at 3200 K for 4.5 ps, cooled it to 1400 K in 9 ps and then to 100 K, and relaxed it. r²SCAN at 500 eV (PAW, Γ point, dipole correction) then relaxed it for up to 12 steps, towards 0.12 eV/Å. Atoms tagged 0 stayed where the potentials put them, and those tagged 2 moved as one body. The undoped stacks' and crystalline oxides' values were calculated beforehand in the DFT code, with the same PAW files. A threshold shift is the vacuum step of a blank, which is the same stack with a layer of HfO₂, less this stack's.", "check_against_measurements": "This method missed its check: for six elements, differences between mean shifts were 0.32 V off, where 0.25 was allowed and predicting no change gives 0.44. That supports a large change's direction, and not its size. The other quantities are unchecked. No measured shift was compared for Ge. No measured shift was compared for Lu.", "limits": "There is no silicon channel, gate metal or fixed charge, and the layer was put at the interface by hand. The potentials have no explicit long-range electrostatics. PET-MAD's energies favour large dipoles more than r²SCAN's do, so it probably exaggerates differences between layers. The slab's free faces can set its gap. The melt's height is fixed by an assumed volume for each oxide, which the added thickness mostly repeats.", "note": "This is one small glass. Its step scatters from glass to glass by 0.6 to 1.2 V, depending on the layer, so only the mean of many is a prediction. A state's shares are as the DFT code divides it among the atoms, and another division would give other shares.", "zero_of_the_shifts": "The blank only adds HfO₂ to HfO₂, which should shift nothing, yet its vacuum step lies 0.26 ± 0.05 V from that of the stack with no layer, for an unknown cause. So the zero of these shifts is unsure by about that much, and those from the blank were mostly more negative than the measured ones. This layer's mean shift is negative from the blank and positive from the stack with no layer, so the calculation doesn't show which way it moves a threshold.", "threshold_shift_of_all_cells_V": {"mean": -0.256, "standard_error": 0.082, "cells": 127, "mean_from_the_stack_with_no_layer": 0.015}, "r2SCAN": {"vacuum_step_hafnia_less_silica_eV": -1.15, "slab_gap_eV": 4.152, "highest_filled_state_shares": {"Si": 0.0, "O": 0.94, "Hf": 0.03, "Ge": 0.0, "Lu": 0.03}, "lowest_empty_state_shares": {"Si": 0.0, "O": 0.4, "Hf": 0.59, "Ge": 0.0, "Lu": 0.01}, "threshold_shift_V": -0.45, "largest_force_left_eV_per_angstrom": 0.074, "dopants": {"Ge": {"effective_coordination_number": 4.32, "oxygen_bond_angstrom": 1.796, "share_of_its_oxygens_on_Si": 0.56, "share_of_its_oxygens_on_Hf": 0.56}, "Lu": {"effective_coordination_number": 5.04, "oxygen_bond_angstrom": 2.234, "share_of_its_oxygens_on_Si": 0.23, "share_of_its_oxygens_on_Hf": 0.73}}, "Si_O_Si_bridges": 43, "oxygens_on_one_Si": 10, "O_O_bonds": 0}, "structure_from_the_learned_potentials": {"cell_angstrom": [10.5, 10.5, 29.0], "elements": "Si Si Si Si O Si O O O O O O O O Si O Si O O O O Si Si O Si O Si Si O Si O Si O O Si O O Si Si O Si O O O Si O Si O O O O O O O O Si O O O Si O O O O O O Si O O O Si O O O O Hf Hf Hf O O Hf O Hf O Hf O O Hf O O Hf Hf O O Hf Hf O O Hf Hf O O O O Hf O O Hf O Hf O O Hf O O O O O O O Hf O O O O Hf Hf O O O O O Hf Hf O O O O O O O O Hf Hf O Ge Lu O Lu O O O O Lu O O O Lu Lu Ge O O Lu O O", "tags": "101101010100101010011001100100000010100100011100110111110010110101011110122222222111122111122121111111221112212121212212111211212211122212122222111111111111111111111", "positions_angstrom": [[4.593, 4.395, 14.751], [0.029, 0.477, 6.222], [4.365, 1.164, 10.879], [1.458, 0.961, 9.854], [0.359, 4.674, 5.583], [9.514, 2.486, 11.075], [9.82, 3.483, 7.605], [8.612, 1.283, 11.64], [0.684, 6.24, 7.793], [7.05, 9.688, 12.1], [0.181, 1.954, 5.571], [3.672, 9.9, 7.875], [10.158, 7.432, 10.246], [10.15, 7.222, 5.594], [4.502, 3.848, 9.514], [7.643, 7.976, 5.672], [10.316, 6.163, 9.188], [6.54, 6.491, 7.47], [8.519, 3.264, 5.302], [5.021, 10.451, 10.032], [1.419, 7.909, 12.287], [5.299, 6.483, 8.482], [2.772, 0.63, 7.273], [1.765, 4.669, 12.455], [8.36, 10.195, 11.394], [7.267, 3.893, 7.525], [9.726, 9.904, 8.743], [2.112, 5.075, 10.892], [4.418, 3.445, 7.974], [9.18, 8.419, 6.099], [9.658, 9.838, 5.423], [4.358, 3.107, 6.403], [4.987, 6.878, 5.391], [2.139, 1.494, 8.501], [1.012, 3.404, 13.253], [1.559, 10.446, 6.431], [4.002, 8.347, 12.68], [0.732, 6.16, 6.163], [6.57, 6.749, 5.882], [5.211, 7.978, 9.108], [3.713, 6.039, 6.054], [9.44, 8.628, 7.718], [3.912, 6.239, 7.658], [5.022, 2.551, 10.332], [4.231, 9.257, 9.27], [3.016, 6.389, 11.056], [8.556, 4.02, 8.479], [9.779, 0.637, 7.667], [4.699, 1.03, 12.456], [5.964, 4.418, 15.634], [2.232, 6.563, 5.661], [0.361, 2.011, 10.336], [5.371, 5.245, 9.566], [9.678, 9.383, 11.99], [8.616, 3.298, 9.959], [10.344, 7.942, 11.802], [7.074, 5.351, 5.232], [8.817, 5.601, 8.802], [6.16, 9.737, 17.871], [9.993, 3.36, 5.994], [0.687, 5.159, 10.138], [2.732, 0.968, 10.852], [3.708, 4.437, 5.706], [0.655, 10.051, 9.553], [3.584, 1.677, 6.314], [10.118, 3.199, 12.433], [7.146, 3.866, 5.9], [3.005, 4.021, 10.104], [2.989, 8.786, 10.206], [8.488, 9.981, 9.767], [2.95, 7.932, 11.587], [5.812, 2.971, 5.67], [0.561, 5.062, 20.138], [0.662, 6.672, 23.716], [7.665, 6.671, 23.709], [4.164, 0.052, 22.238], [5.914, 2.717, 23.339], [7.664, 0.054, 22.24], [5.914, 4.188, 21.946], [9.416, 6.716, 21.753], [9.413, 2.717, 23.345], [0.637, 2.5, 19.098], [2.452, 1.352, 19.385], [8.639, 5.659, 15.108], [7.703, 4.971, 16.681], [5.915, 6.715, 21.753], [9.415, 4.188, 21.954], [2.194, 8.443, 19.797], [8.771, 8.804, 18.048], [2.202, 6.694, 18.783], [7.281, 8.656, 16.508], [7.665, 5.302, 22.235], [7.66, 3.865, 23.766], [5.532, 1.782, 17.669], [0.664, 5.304, 22.241], [5.796, 6.106, 19.177], [10.447, 0.553, 17.273], [4.476, 7.85, 19.167], [2.432, 4.832, 19.372], [9.462, 4.093, 19.226], [6.248, 4.186, 18.384], [9.22, 8.402, 15.537], [2.411, 1.468, 21.756], [2.413, 9.44, 21.955], [4.756, 0.167, 16.588], [7.43, 0.128, 20.123], [3.748, 3.154, 15.512], [0.662, 0.055, 22.241], [5.916, 1.465, 21.755], [3.33, 7.336, 17.082], [2.41, 6.719, 21.758], [7.061, 7.751, 19.778], [4.164, 5.303, 22.237], [2.202, 4.023, 17.575], [4.166, 6.669, 23.711], [4.054, 10.484, 20.081], [9.413, 9.439, 21.95], [4.165, 3.862, 23.764], [8.332, 2.507, 19.527], [5.915, 9.437, 21.949], [5.839, 9.303, 19.715], [4.044, 0.6, 14.759], [7.865, 5.341, 20.125], [0.663, 1.422, 23.716], [2.954, 1.342, 17.465], [8.986, 7.229, 19.525], [2.414, 2.716, 23.341], [0.265, 8.139, 19.551], [7.662, 9.113, 23.766], [0.661, 9.114, 23.767], [1.007, 0.004, 20.104], [2.354, 9.104, 17.964], [4.322, 3.434, 17.452], [2.413, 7.967, 23.343], [4.165, 9.112, 23.765], [0.664, 3.865, 23.769], [6.962, 7.823, 14.438], [7.664, 1.422, 23.715], [4.47, 8.66, 16.188], [4.163, 1.42, 23.71], [2.414, 4.189, 21.952], [9.413, 1.468, 21.759], [5.914, 7.965, 23.339], [9.413, 7.966, 23.339], [3.68, 5.737, 14.78], [8.604, 7.226, 14.35], [5.589, 9.481, 13.563], [4.28, 5.573, 17.672], [0.72, 2.608, 16.811], [9.263, 3.575, 17.214], [1.605, 7.347, 15.994], [0.84, 4.046, 14.735], [6.469, 10.238, 15.464], [9.523, 0.708, 19.26], [9.715, 6.949, 12.977], [9.212, 5.87, 18.101], [4.635, 3.574, 13.323], [0.238, 8.923, 17.105], [1.663, 6.085, 14.338], [3.808, 2.009, 13.741], [2.057, 2.153, 13.342], [4.226, 5.357, 20.224], [6.284, 2.291, 19.64], [6.808, 6.74, 17.268], [3.734, 2.965, 19.468]]}, "structure_after_r2SCAN": {"cell_angstrom": [10.5, 10.5, 29.0], "elements": "Si Si Si Si O Si O O O O O O O O Si O Si O O O O Si Si O Si O Si Si O Si O Si O O Si O O Si Si O Si O O O Si O Si O O O O O O O O Si O O O Si O O O O O O Si O O O Si O O O O Hf Hf Hf O O Hf O Hf O Hf O O Hf O O Hf Hf O O Hf Hf O O Hf Hf O O O O Hf O O Hf O Hf O O Hf O O O O O O O Hf O O O O Hf Hf O O O O O Hf Hf O O O O O O O O Hf Hf O Ge Lu O Lu O O O O Lu O O O Lu Lu Ge O O Lu O O", "tags": "101101010100101010011001100100000010100100011100110111110010110101011110122222222111122111122121111111221112212121212212111211212211122212122222111111111111111111111", "positions_angstrom": [[4.304, 4.519, 14.52], [0.029, 0.477, 6.222], [4.33, 1.182, 10.865], [1.426, 0.984, 9.85], [0.359, 4.674, 5.583], [9.423, 2.476, 11.031], [9.82, 3.483, 7.605], [8.532, 1.277, 11.606], [0.684, 6.24, 7.793], [6.978, 9.678, 12.015], [0.181, 1.954, 5.571], [3.672, 9.9, 7.875], [10.113, 7.454, 10.197], [10.15, 7.222, 5.594], [4.49, 3.852, 9.512], [7.643, 7.976, 5.672], [10.304, 6.171, 9.169], [6.54, 6.491, 7.47], [8.519, 3.264, 5.302], [4.961, 10.423, 10.072], [1.321, 7.878, 12.236], [5.299, 6.483, 8.482], [2.772, 0.63, 7.273], [1.619, 4.683, 12.404], [8.295, 10.198, 11.343], [7.267, 3.893, 7.525], [9.726, 9.904, 8.743], [2.075, 5.063, 10.871], [4.418, 3.445, 7.974], [9.18, 8.419, 6.099], [9.658, 9.838, 5.423], [4.358, 3.107, 6.403], [4.987, 6.878, 5.391], [2.139, 1.494, 8.501], [0.831, 3.43, 13.165], [1.559, 10.446, 6.431], [3.889, 8.408, 12.596], [0.732, 6.16, 6.163], [6.57, 6.749, 5.882], [5.194, 7.976, 9.113], [3.713, 6.039, 6.054], [9.44, 8.628, 7.718], [3.912, 6.239, 7.658], [5.017, 2.536, 10.289], [4.192, 9.238, 9.273], [2.97, 6.379, 11.032], [8.556, 4.02, 8.479], [9.779, 0.637, 7.667], [4.646, 1.116, 12.448], [5.685, 4.573, 15.365], [2.232, 6.563, 5.661], [0.302, 2.014, 10.327], [5.364, 5.246, 9.566], [9.622, 9.413, 11.946], [8.535, 3.274, 9.922], [10.253, 7.961, 11.75], [7.074, 5.351, 5.232], [8.817, 5.601, 8.802], [5.825, 9.823, 17.706], [9.993, 3.36, 5.994], [0.662, 5.157, 10.1], [2.695, 0.99, 10.851], [3.708, 4.437, 5.706], [0.639, 10.062, 9.562], [3.584, 1.677, 6.314], [9.936, 3.263, 12.36], [7.146, 3.866, 5.9], [2.989, 4.01, 10.105], [2.904, 8.753, 10.135], [8.457, 9.991, 9.722], [2.854, 7.921, 11.532], [5.812, 2.971, 5.67], [0.17, 5.194, 19.921], [0.262, 6.786, 23.487], [7.265, 6.786, 23.48], [3.765, 0.167, 22.01], [5.514, 2.831, 23.11], [7.264, 0.169, 22.011], [5.514, 4.302, 21.718], [9.016, 6.83, 21.525], [9.013, 2.831, 23.117], [0.285, 2.642, 18.892], [2.055, 1.443, 19.171], [8.375, 5.742, 14.942], [7.373, 5.051, 16.481], [5.515, 6.83, 21.524], [9.015, 4.302, 21.726], [1.845, 8.541, 19.587], [8.434, 8.939, 17.874], [1.883, 6.792, 18.591], [6.931, 8.743, 16.35], [7.265, 5.417, 22.007], [7.26, 3.979, 23.538], [5.139, 1.848, 17.479], [0.265, 5.419, 22.013], [5.456, 6.176, 18.978], [10.117, 0.649, 17.084], [4.146, 7.924, 18.923], [2.043, 4.921, 19.171], [9.111, 4.168, 19.006], [5.885, 4.252, 18.16], [8.923, 8.505, 15.376], [2.011, 1.582, 21.528], [2.013, 9.555, 21.726], [4.385, 0.217, 16.439], [7.034, 0.239, 19.908], [3.503, 3.231, 15.289], [0.262, 0.169, 22.013], [5.516, 1.579, 21.527], [3.029, 7.406, 16.9], [2.01, 6.833, 21.529], [6.719, 7.858, 19.596], [3.764, 5.418, 22.009], [1.854, 4.155, 17.35], [3.766, 6.784, 23.483], [3.639, 10.548, 19.86], [9.013, 9.553, 21.721], [3.765, 3.976, 23.536], [7.973, 2.587, 19.276], [5.515, 9.551, 21.72], [5.461, 9.368, 19.526], [3.695, 0.642, 14.632], [7.471, 5.432, 19.893], [0.264, 1.536, 23.488], [2.549, 1.484, 17.247], [8.631, 7.323, 19.304], [2.014, 2.831, 23.113], [-0.074, 8.226, 19.304], [7.263, 9.228, 23.538], [0.261, 9.229, 23.538], [0.599, 0.112, 19.886], [2.048, 9.226, 17.762], [3.943, 3.526, 17.265], [2.013, 8.081, 23.114], [3.765, 9.226, 23.537], [0.264, 3.979, 23.54], [6.697, 7.898, 14.289], [7.264, 1.536, 23.487], [4.236, 8.694, 16.035], [3.763, 1.534, 23.482], [2.014, 4.304, 21.724], [9.014, 1.582, 21.531], [5.514, 8.079, 23.11], [9.013, 8.08, 23.111], [3.33, 5.816, 14.599], [8.345, 7.312, 14.21], [5.426, 9.596, 13.425], [3.955, 5.65, 17.447], [0.381, 2.686, 16.611], [8.919, 3.658, 17.0], [1.283, 7.448, 15.84], [0.587, 4.05, 14.638], [6.158, 10.355, 15.333], [9.11, 0.76, 19.032], [9.573, 6.998, 12.916], [8.868, 5.953, 17.897], [4.334, 3.673, 13.108], [-0.074, 9.023, 16.923], [1.283, 6.15, 14.234], [3.58, 2.09, 13.648], [1.836, 2.164, 13.212], [3.845, 5.459, 19.997], [5.924, 2.37, 19.419], [6.493, 6.819, 17.107], [3.34, 3.057, 19.261]]}, "run_times": ["melt and quench of 2 cells with the learned potential PET-MAD, 64 runs (165 atoms): 2,014 to 6,081 s each on 4 vCPUs (AMD EPYC, Intel Xeon).", "r²SCAN relaxation, 128 runs (165 atoms): 111 to 1,196 s each on 16 vCPUs (AMD EPYC, Intel Xeon).", "HSE06 single point, 4 runs (165 atoms): 721 to 975 s each on 16 vCPUs (AMD EPYC, Intel Xeon)."]}